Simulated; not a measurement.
{"series": "A molecule breaks one of a surface atom's bonds (the etchant: HCl; the surface: α-cristobalite SiO₂(101) with 4.9 single silanols per nm²; the site: 1; the bond: to *O (a back bond); the atom's end groups: F₃; the atom's bonds to the solid: 1; the earlier steps: 2 × HF)", "what_changes": "the proton's relay", "about": "These values are gathered from the members' own records, and the series may have further members that aren't given here. A pair of members is compared in the methods that have both. The methods disagree on it if two put it in opposite orders, each by more than any stated margin, and it's otherwise too close to tell if one is within that margin. Signs are counted likewise. A percentage is null where the mean size is within the margin. Agreement between methods doesn't show that they're right.", "quantities": [{"quantity": "the barrier from the lowest earlier minimum on the surface to the saddle, in eV", "methods_and_checks": ["Plane-wave PAW DFT on slabs in VASP 6.6.1, with no zero-point terms. A learned potential proposed the structures, r²SCAN+rVV10 converged them, and any other method is a single point on those. Where 17 saddles from the same search were set against experiments, mostly for small molecules on silicon and metals, r²SCAN+rVV10's energy from the gas was off by 0.38 eV on average (70% of their mean size), and too low in 16. Against seven measured activation energies of eliminations from silanes, halodisilanes and germanes in the gas, r²SCAN+rVV10 with zero-point terms was off by 0.18 eV on average (8%), and missed our mark on the changes between like reactions (0.28 eV off, or about 100% of their mean size). On those molecules ωB97M-V (7%) and CCSD(T) (5%) met our marks. The highest step of one atom's removal didn't predict the measured activation energies of eight whole etches of Si and SiO₂, and missed our mark. Three of those, all by halogens or their atoms, had a stage for which no path to a stable product was found, and the other five were off by 0.8 eV on average (about 80%). These checks, and any counts of repeated searches, are from calculations in our DFT code, another code. The quickest 26 of 28 steps that were searched afresh in both codes had the same sort of outcome, though in one a search found only a part of the path. Their r²SCAN+rVV10 barriers and other energies differed by a mean 0.018 eV (under 2%), and by at most 0.05 eV but for two reaction energies (0.13 and 0.28 eV), whose searches probably found different products. The other 2 weren't compared. RPBE has no dispersion term, so can put a state that dispersion binds, as it does a large adsorbed molecule, far too high. The methods' agreement is therefore also counted without it. A value “on a cluster” is a hybrid's on the slab, corrected to the named method on a cluster that is cut from it, and so isn't independent of that hybrid's."], "members": [{"member": "H₂O", "note": "Its own record lists a doubt. Its path starts with one bond already parted, for which no saddle was located. Its saddle is very loose, or another motion's. In its adsorbed complex a proton is shared or has passed to a base. Its path starts after some of the surface's atoms have changed their bonds, whose barrier wasn't calculated.", "r²SCAN+rVV10": 1.17, "CCSD(T) on a cluster": 1.18, "HSE06-D3(BJ)": 1.15, "rev-vdW-DF2": 1.13, "RPBE": 1.4, "ωB97M-V on a cluster": 1.08}, {"member": "NH₃", "note": "Its own record lists a doubt. Its path starts with one bond already parted, for which no saddle was located. In its adsorbed complex a proton is shared or has passed to a base.", "r²SCAN+rVV10": 1.56, "CCSD(T) on a cluster": 1.66, "HSE06-D3(BJ)": 1.62, "rev-vdW-DF2": 1.53, "RPBE": 1.88, "ωB97M-V on a cluster": 1.56}], "agreement": {"margin": 0.03, "all methods but CCSD(T) on a cluster and RPBE and ωB97M-V on a cluster": {"on_each_member's_sign": {"agree": 2, "disagree": 0}, "on_each_pair's_order": {"agree": 1, "disagree": 0}}, "all methods": {"on_each_member's_sign": {"agree": 2, "disagree": 0}, "on_each_pair's_order": {"agree": 1, "disagree": 0}}, "HSE06-D3(BJ) against r²SCAN+rVV10": {"on_each_member's_sign": {"agree": 2, "disagree": 0}, "on_each_pair's_order": {"agree": 1, "disagree": 0}, "mean_difference": 0.02, "mean_absolute_difference_as_percent_of_the_mean_size": 2.9, "mean_absolute_difference_in_changes_between_members_as_percent_of_their_mean_size": 20.5}, "rev-vdW-DF2 against r²SCAN+rVV10": {"on_each_member's_sign": {"agree": 2, "disagree": 0}, "on_each_pair's_order": {"agree": 1, "disagree": 0}, "mean_difference": -0.035, "mean_absolute_difference_as_percent_of_the_mean_size": 2.6, "mean_absolute_difference_in_changes_between_members_as_percent_of_their_mean_size": 2.6}, "CCSD(T) on a cluster against r²SCAN+rVV10": {"on_each_member's_sign": {"agree": 2, "disagree": 0}, "on_each_pair's_order": {"agree": 1, "disagree": 0}, "mean_difference": 0.055, "mean_absolute_difference_as_percent_of_the_mean_size": 4.0, "mean_absolute_difference_in_changes_between_members_as_percent_of_their_mean_size": 23.1}, "RPBE against r²SCAN+rVV10": {"on_each_member's_sign": {"agree": 2, "disagree": 0}, "on_each_pair's_order": {"agree": 1, "disagree": 0}, "mean_difference": 0.275, "mean_absolute_difference_as_percent_of_the_mean_size": 20.1, "mean_absolute_difference_in_changes_between_members_as_percent_of_their_mean_size": 23.1}, "ωB97M-V on a cluster against r²SCAN+rVV10": {"on_each_member's_sign": {"agree": 2, "disagree": 0}, "on_each_pair's_order": {"agree": 1, "disagree": 0}, "mean_difference": -0.045, "mean_absolute_difference_as_percent_of_the_mean_size": 3.3, "mean_absolute_difference_in_changes_between_members_as_percent_of_their_mean_size": 23.1}}}, {"quantity": "the largest rise on the whole way from the reactants to the products, any desorption included, in eV", "methods_and_checks": ["Plane-wave PAW DFT on slabs in VASP 6.6.1, with no zero-point terms. A learned potential proposed the structures, r²SCAN+rVV10 converged them, and any other method is a single point on those. Where 17 saddles from the same search were set against experiments, mostly for small molecules on silicon and metals, r²SCAN+rVV10's energy from the gas was off by 0.38 eV on average (70% of their mean size), and too low in 16. Against seven measured activation energies of eliminations from silanes, halodisilanes and germanes in the gas, r²SCAN+rVV10 with zero-point terms was off by 0.18 eV on average (8%), and missed our mark on the changes between like reactions (0.28 eV off, or about 100% of their mean size). On those molecules ωB97M-V (7%) and CCSD(T) (5%) met our marks. The highest step of one atom's removal didn't predict the measured activation energies of eight whole etches of Si and SiO₂, and missed our mark. Three of those, all by halogens or their atoms, had a stage for which no path to a stable product was found, and the other five were off by 0.8 eV on average (about 80%). These checks, and any counts of repeated searches, are from calculations in our DFT code, another code. The quickest 26 of 28 steps that were searched afresh in both codes had the same sort of outcome, though in one a search found only a part of the path. Their r²SCAN+rVV10 barriers and other energies differed by a mean 0.018 eV (under 2%), and by at most 0.05 eV but for two reaction energies (0.13 and 0.28 eV), whose searches probably found different products. The other 2 weren't compared. RPBE has no dispersion term, so can put a state that dispersion binds, as it does a large adsorbed molecule, far too high. The methods' agreement is therefore also counted without it. A value “on a cluster” is a hybrid's on the slab, corrected to the named method on a cluster that is cut from it, and so isn't independent of that hybrid's."], "members": [{"member": "H₂O", "note": "Its own record lists a doubt. Its path starts with one bond already parted, for which no saddle was located. In its adsorbed complex a proton is shared or has passed to a base. Its path starts after some of the surface's atoms have changed their bonds, whose barrier wasn't calculated. It includes the relay's own desorption.", "r²SCAN+rVV10": 1.78, "CCSD(T) on a cluster": 1.54, "HSE06-D3(BJ)": 1.64, "rev-vdW-DF2": 1.57, "RPBE": 1.4, "ωB97M-V on a cluster": 1.62}, {"member": "NH₃", "note": "Its own record lists a doubt. Its path starts with one bond already parted, for which no saddle was located. In its adsorbed complex a proton is shared or has passed to a base. It includes the relay's own desorption. In r²SCAN+rVV10 its surface after the step lies 0.19 eV above the lowest product found, so a better way to the gas may need up to that much less.", "r²SCAN+rVV10": 2.61, "CCSD(T) on a cluster": 2.45, "HSE06-D3(BJ)": 2.54, "rev-vdW-DF2": 2.41, "RPBE": 1.88, "ωB97M-V on a cluster": 2.49}], "agreement": {"margin": 0.03, "all methods but CCSD(T) on a cluster and RPBE and ωB97M-V on a cluster": {"on_each_member's_sign": {"agree": 2, "disagree": 0}, "on_each_pair's_order": {"agree": 1, "disagree": 0}}, "all methods": {"on_each_member's_sign": {"agree": 2, "disagree": 0}, "on_each_pair's_order": {"agree": 1, "disagree": 0}}, "HSE06-D3(BJ) against r²SCAN+rVV10": {"on_each_member's_sign": {"agree": 2, "disagree": 0}, "on_each_pair's_order": {"agree": 1, "disagree": 0}, "mean_difference": -0.105, "mean_absolute_difference_as_percent_of_the_mean_size": 4.8, "mean_absolute_difference_in_changes_between_members_as_percent_of_their_mean_size": 8.4}, "rev-vdW-DF2 against r²SCAN+rVV10": {"on_each_member's_sign": {"agree": 2, "disagree": 0}, "on_each_pair's_order": {"agree": 1, "disagree": 0}, "mean_difference": -0.205, "mean_absolute_difference_as_percent_of_the_mean_size": 9.3, "mean_absolute_difference_in_changes_between_members_as_percent_of_their_mean_size": 1.2}, "CCSD(T) on a cluster against r²SCAN+rVV10": {"on_each_member's_sign": {"agree": 2, "disagree": 0}, "on_each_pair's_order": {"agree": 1, "disagree": 0}, "mean_difference": -0.2, "mean_absolute_difference_as_percent_of_the_mean_size": 9.1, "mean_absolute_difference_in_changes_between_members_as_percent_of_their_mean_size": 9.6}, "RPBE against r²SCAN+rVV10": {"on_each_member's_sign": {"agree": 2, "disagree": 0}, "on_each_pair's_order": {"agree": 1, "disagree": 0}, "mean_difference": -0.555, "mean_absolute_difference_as_percent_of_the_mean_size": 25.3, "mean_absolute_difference_in_changes_between_members_as_percent_of_their_mean_size": 42.2}, "ωB97M-V on a cluster against r²SCAN+rVV10": {"on_each_member's_sign": {"agree": 2, "disagree": 0}, "on_each_pair's_order": {"agree": 1, "disagree": 0}, "mean_difference": -0.14, "mean_absolute_difference_as_percent_of_the_mean_size": 6.4, "mean_absolute_difference_in_changes_between_members_as_percent_of_their_mean_size": 4.8}}}, {"quantity": "the saddle's energy from the gas, in eV", "methods_and_checks": ["Plane-wave PAW DFT on slabs in VASP 6.6.1, with no zero-point terms. A learned potential proposed the structures, r²SCAN+rVV10 converged them, and any other method is a single point on those. Where 17 saddles from the same search were set against experiments, mostly for small molecules on silicon and metals, r²SCAN+rVV10's energy from the gas was off by 0.38 eV on average (70% of their mean size), and too low in 16. Against seven measured activation energies of eliminations from silanes, halodisilanes and germanes in the gas, r²SCAN+rVV10 with zero-point terms was off by 0.18 eV on average (8%), and missed our mark on the changes between like reactions (0.28 eV off, or about 100% of their mean size). On those molecules ωB97M-V (7%) and CCSD(T) (5%) met our marks. The highest step of one atom's removal didn't predict the measured activation energies of eight whole etches of Si and SiO₂, and missed our mark. Three of those, all by halogens or their atoms, had a stage for which no path to a stable product was found, and the other five were off by 0.8 eV on average (about 80%). These checks, and any counts of repeated searches, are from calculations in our DFT code, another code. The quickest 26 of 28 steps that were searched afresh in both codes had the same sort of outcome, though in one a search found only a part of the path. Their r²SCAN+rVV10 barriers and other energies differed by a mean 0.018 eV (under 2%), and by at most 0.05 eV but for two reaction energies (0.13 and 0.28 eV), whose searches probably found different products. The other 2 weren't compared. RPBE has no dispersion term, so can put a state that dispersion binds, as it does a large adsorbed molecule, far too high. The methods' agreement is therefore also counted without it. A value “on a cluster” is a hybrid's on the slab, corrected to the named method on a cluster that is cut from it, and so isn't independent of that hybrid's."], "members": [{"member": "H₂O", "note": "Its own record lists a doubt. Its path starts with one bond already parted, for which no saddle was located. Its saddle is very loose, or another motion's. In its adsorbed complex a proton is shared or has passed to a base. Its path starts after some of the surface's atoms have changed their bonds, whose barrier wasn't calculated.", "r²SCAN+rVV10": -0.09, "CCSD(T) on a cluster": 0.29, "HSE06-D3(BJ)": 0.03, "rev-vdW-DF2": 0.0, "RPBE": 1.15, "ωB97M-V on a cluster": 0.05}, {"member": "NH₃", "note": "Its own record lists a doubt. Its path starts with one bond already parted, for which no saddle was located. In its adsorbed complex a proton is shared or has passed to a base.", "r²SCAN+rVV10": -0.5, "CCSD(T) on a cluster": -0.12, "HSE06-D3(BJ)": -0.35, "rev-vdW-DF2": -0.39, "RPBE": 0.84, "ωB97M-V on a cluster": -0.31}], "agreement": {"margin": 0.03, "all methods but CCSD(T) on a cluster and RPBE and ωB97M-V on a cluster": {"on_each_member's_sign": {"agree": 1, "disagree": 0, "too_close_to_tell": 1}, "on_each_pair's_order": {"agree": 1, "disagree": 0}}, "all methods": {"on_each_member's_sign": {"agree": 0, "disagree": 2}, "on_each_pair's_order": {"agree": 1, "disagree": 0}}, "HSE06-D3(BJ) against r²SCAN+rVV10": {"on_each_member's_sign": {"agree": 1, "disagree": 0, "too_close_to_tell": 1}, "on_each_pair's_order": {"agree": 1, "disagree": 0}, "mean_difference": 0.135, "mean_absolute_difference_as_percent_of_the_mean_size": 45.8, "mean_absolute_difference_in_changes_between_members_as_percent_of_their_mean_size": 7.3}, "rev-vdW-DF2 against r²SCAN+rVV10": {"on_each_member's_sign": {"agree": 1, "disagree": 0, "too_close_to_tell": 1}, "on_each_pair's_order": {"agree": 1, "disagree": 0}, "mean_difference": 0.1, "mean_absolute_difference_as_percent_of_the_mean_size": 33.9, "mean_absolute_difference_in_changes_between_members_as_percent_of_their_mean_size": 4.9}, "CCSD(T) on a cluster against r²SCAN+rVV10": {"on_each_member's_sign": {"agree": 1, "disagree": 1}, "on_each_pair's_order": {"agree": 1, "disagree": 0}, "mean_difference": 0.38, "mean_absolute_difference_as_percent_of_the_mean_size": 128.8, "mean_absolute_difference_in_changes_between_members_as_percent_of_their_mean_size": 0.0}, "RPBE against r²SCAN+rVV10": {"on_each_member's_sign": {"agree": 0, "disagree": 2}, "on_each_pair's_order": {"agree": 1, "disagree": 0}, "mean_difference": 1.29, "mean_absolute_difference_as_percent_of_the_mean_size": 437.3, "mean_absolute_difference_in_changes_between_members_as_percent_of_their_mean_size": 24.4}, "ωB97M-V on a cluster against r²SCAN+rVV10": {"on_each_member's_sign": {"agree": 1, "disagree": 1}, "on_each_pair's_order": {"agree": 1, "disagree": 0}, "mean_difference": 0.165, "mean_absolute_difference_as_percent_of_the_mean_size": 55.9, "mean_absolute_difference_in_changes_between_members_as_percent_of_their_mean_size": 12.2}}}, {"quantity": "the adsorption energy, in eV", "methods_and_checks": ["Plane-wave PAW DFT on slabs in VASP 6.6.1, with no zero-point terms. A learned potential proposed the structures, r²SCAN+rVV10 converged them, and any other method is a single point on those. Where 17 saddles from the same search were set against experiments, mostly for small molecules on silicon and metals, r²SCAN+rVV10's energy from the gas was off by 0.38 eV on average (70% of their mean size), and too low in 16. Against seven measured activation energies of eliminations from silanes, halodisilanes and germanes in the gas, r²SCAN+rVV10 with zero-point terms was off by 0.18 eV on average (8%), and missed our mark on the changes between like reactions (0.28 eV off, or about 100% of their mean size). On those molecules ωB97M-V (7%) and CCSD(T) (5%) met our marks. The highest step of one atom's removal didn't predict the measured activation energies of eight whole etches of Si and SiO₂, and missed our mark. Three of those, all by halogens or their atoms, had a stage for which no path to a stable product was found, and the other five were off by 0.8 eV on average (about 80%). These checks, and any counts of repeated searches, are from calculations in our DFT code, another code. The quickest 26 of 28 steps that were searched afresh in both codes had the same sort of outcome, though in one a search found only a part of the path. Their r²SCAN+rVV10 barriers and other energies differed by a mean 0.018 eV (under 2%), and by at most 0.05 eV but for two reaction energies (0.13 and 0.28 eV), whose searches probably found different products. The other 2 weren't compared. RPBE has no dispersion term, so can put a state that dispersion binds, as it does a large adsorbed molecule, far too high. The methods' agreement is therefore also counted without it. A value “on a cluster” is a hybrid's on the slab, corrected to the named method on a cluster that is cut from it, and so isn't independent of that hybrid's."], "members": [{"member": "H₂O", "note": "Its own record lists a doubt. Its path starts with one bond already parted, for which no saddle was located. In its adsorbed complex a proton is shared or has passed to a base. Its path starts after some of the surface's atoms have changed their bonds, whose barrier wasn't calculated.", "r²SCAN+rVV10": -1.26, "CCSD(T) on a cluster": -0.9, "HSE06-D3(BJ)": -1.11, "rev-vdW-DF2": -1.12, "RPBE": -0.25, "ωB97M-V on a cluster": -1.03}, {"member": "NH₃", "note": "Its own record lists a doubt. Its path starts with one bond already parted, for which no saddle was located. In its adsorbed complex a proton is shared or has passed to a base.", "r²SCAN+rVV10": -2.05, "CCSD(T) on a cluster": -1.78, "HSE06-D3(BJ)": -1.98, "rev-vdW-DF2": -1.92, "RPBE": -1.04, "ωB97M-V on a cluster": -1.87}], "agreement": {"margin": 0.03, "all methods but CCSD(T) on a cluster and RPBE and ωB97M-V on a cluster": {"on_each_member's_sign": {"agree": 2, "disagree": 0}, "on_each_pair's_order": {"agree": 1, "disagree": 0}}, "all methods": {"on_each_member's_sign": {"agree": 2, "disagree": 0}, "on_each_pair's_order": {"agree": 1, "disagree": 0}}, "HSE06-D3(BJ) against r²SCAN+rVV10": {"on_each_member's_sign": {"agree": 2, "disagree": 0}, "on_each_pair's_order": {"agree": 1, "disagree": 0}, "mean_difference": 0.11, "mean_absolute_difference_as_percent_of_the_mean_size": 6.6, "mean_absolute_difference_in_changes_between_members_as_percent_of_their_mean_size": 10.1}, "rev-vdW-DF2 against r²SCAN+rVV10": {"on_each_member's_sign": {"agree": 2, "disagree": 0}, "on_each_pair's_order": {"agree": 1, "disagree": 0}, "mean_difference": 0.135, "mean_absolute_difference_as_percent_of_the_mean_size": 8.2, "mean_absolute_difference_in_changes_between_members_as_percent_of_their_mean_size": 1.3}, "CCSD(T) on a cluster against r²SCAN+rVV10": {"on_each_member's_sign": {"agree": 2, "disagree": 0}, "on_each_pair's_order": {"agree": 1, "disagree": 0}, "mean_difference": 0.315, "mean_absolute_difference_as_percent_of_the_mean_size": 19.0, "mean_absolute_difference_in_changes_between_members_as_percent_of_their_mean_size": 11.4}, "RPBE against r²SCAN+rVV10": {"on_each_member's_sign": {"agree": 2, "disagree": 0}, "on_each_pair's_order": {"agree": 1, "disagree": 0}, "mean_difference": 1.01, "mean_absolute_difference_as_percent_of_the_mean_size": 61.0, "mean_absolute_difference_in_changes_between_members_as_percent_of_their_mean_size": 0.0}, "ωB97M-V on a cluster against r²SCAN+rVV10": {"on_each_member's_sign": {"agree": 2, "disagree": 0}, "on_each_pair's_order": {"agree": 1, "disagree": 0}, "mean_difference": 0.205, "mean_absolute_difference_as_percent_of_the_mean_size": 12.4, "mean_absolute_difference_in_changes_between_members_as_percent_of_their_mean_size": 6.3}}}, {"quantity": "the reaction energy, in eV", "methods_and_checks": ["Plane-wave PAW DFT on slabs in VASP 6.6.1, with no zero-point terms. A learned potential proposed the structures, r²SCAN+rVV10 converged them, and any other method is a single point on those. Where 17 saddles from the same search were set against experiments, mostly for small molecules on silicon and metals, r²SCAN+rVV10's energy from the gas was off by 0.38 eV on average (70% of their mean size), and too low in 16. Against seven measured activation energies of eliminations from silanes, halodisilanes and germanes in the gas, r²SCAN+rVV10 with zero-point terms was off by 0.18 eV on average (8%), and missed our mark on the changes between like reactions (0.28 eV off, or about 100% of their mean size). On those molecules ωB97M-V (7%) and CCSD(T) (5%) met our marks. The highest step of one atom's removal didn't predict the measured activation energies of eight whole etches of Si and SiO₂, and missed our mark. Three of those, all by halogens or their atoms, had a stage for which no path to a stable product was found, and the other five were off by 0.8 eV on average (about 80%). These checks, and any counts of repeated searches, are from calculations in our DFT code, another code. The quickest 26 of 28 steps that were searched afresh in both codes had the same sort of outcome, though in one a search found only a part of the path. Their r²SCAN+rVV10 barriers and other energies differed by a mean 0.018 eV (under 2%), and by at most 0.05 eV but for two reaction energies (0.13 and 0.28 eV), whose searches probably found different products. The other 2 weren't compared. RPBE has no dispersion term, so can put a state that dispersion binds, as it does a large adsorbed molecule, far too high. The methods' agreement is therefore also counted without it. A value “on a cluster” is a hybrid's on the slab, corrected to the named method on a cluster that is cut from it, and so isn't independent of that hybrid's. A relay comes back unchanged, so it can't change this energy. Any differences here only show which forms of the surface and the product each case's search found."], "members": [{"member": "H₂O", "note": "Its own record lists a doubt. In its adsorbed complex a proton is shared or has passed to a base. Its path starts after some of the surface's atoms have changed their bonds, whose barrier wasn't calculated. It's to the lowest product found. The path's own is +0.51 eV in r²SCAN+rVV10.", "r²SCAN+rVV10": 0.36, "HSE06-D3(BJ)": 0.38, "rev-vdW-DF2": 0.3, "RPBE": -0.05}, {"member": "NH₃", "note": "Its own record lists a doubt. In its adsorbed complex a proton is shared or has passed to a base. It's to the lowest product found. The path's own is +0.55 eV in r²SCAN+rVV10.", "r²SCAN+rVV10": 0.36, "HSE06-D3(BJ)": 0.38, "rev-vdW-DF2": 0.3, "RPBE": -0.05}], "agreement": {"margin": 0.03, "all methods but RPBE": {"on_each_member's_sign": {"agree": 2, "disagree": 0}, "on_each_pair's_order": {"agree": 0, "disagree": 0, "too_close_to_tell": 1}}, "all methods": {"on_each_member's_sign": {"agree": 0, "disagree": 2}, "on_each_pair's_order": {"agree": 0, "disagree": 0, "too_close_to_tell": 1}}, "HSE06-D3(BJ) against r²SCAN+rVV10": {"on_each_member's_sign": {"agree": 2, "disagree": 0}, "on_each_pair's_order": {"agree": 0, "disagree": 0, "too_close_to_tell": 1}, "mean_difference": 0.02, "mean_absolute_difference_as_percent_of_the_mean_size": 5.6, "mean_absolute_difference_in_changes_between_members_as_percent_of_their_mean_size": null}, "rev-vdW-DF2 against r²SCAN+rVV10": {"on_each_member's_sign": {"agree": 2, "disagree": 0}, "on_each_pair's_order": {"agree": 0, "disagree": 0, "too_close_to_tell": 1}, "mean_difference": -0.06, "mean_absolute_difference_as_percent_of_the_mean_size": 16.7, "mean_absolute_difference_in_changes_between_members_as_percent_of_their_mean_size": null}, "RPBE against r²SCAN+rVV10": {"on_each_member's_sign": {"agree": 0, "disagree": 2}, "on_each_pair's_order": {"agree": 0, "disagree": 0, "too_close_to_tell": 1}, "mean_difference": -0.41, "mean_absolute_difference_as_percent_of_the_mean_size": 113.9, "mean_absolute_difference_in_changes_between_members_as_percent_of_their_mean_size": null}}}]}